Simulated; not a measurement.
{"formula": "C5H8O3", "space_group": "C2/c", "property": "band gap", "method": {"name": "HSE06, without phonons or spin–orbit coupling, but for the values that name the coupling", "program": "dft", "known_error": "In our tests on crystals of molecules or rare-gas atoms, HSE06's gap was 2 to 4.6 eV narrower than our G₀W₀'s and 3.8 narrower than one measured band gap, though 0.3 above one edge of absorption."}, "notes": ["Coordinates of k are in the reciprocal axes of the conventional cell."], "structure": {"cell": {"a": 11.108, "b": 6.7, "c": 7.154, "beta": 100.94}, "sites": [["C", "4e", 0, 0.0509, 0.25], ["C", "8f", 0.0625, 0.2715, 0.8183], ["C", "8f", 0.1676, 0.351, 0.735], ["H", "8f", 0.0558, 0.3452, 0.9517], ["H", "8f", 0.155, 0.5112, 0.713], ["H", "8f", 0.1711, 0.2792, 0.599], ["H", "8f", 0.2546, 0.3282, 0.8326], ["O", "4e", 0, 0.231, 0.25], ["O", "8f", 0.0827, 0.0605, 0.8644]], "relaxed_in": "r²SCAN+rVV10", "starting_structure": "a measured one from the Crystallography Open Database"}, "values": {"band_gap_eV": 7.98, "gap_type": "direct", "valence_top_at": "zone-boundary point k = (1, 0, 0)", "conduction_bottom_at": "zone-boundary point k = (1, 0, 0)", "least_direct_gap_eV": 7.98, "band_gap_with_spin_orbit_eV": 7.98}, "ground_state": {"method": "r²SCAN+rVV10", "program": "dft", "energy_above_hull_meV_per_atom": 152, "band_gap_eV": 6.72, "magnetic_order": "none"}, "notes_on_the_results": {"notes": ["Spin–orbit coupling doesn't change the gap in r²SCAN on this structure, and so is taken not to change HSE06's.", "The remaining notes are on the crystal's structure and ground state.", "Its volume ends 6% smaller than in the measured structure from which it began. The calculation leaves out thermal and zero-point expansion.", "Another structure of this formula, a measured one (COD 2238479) in space group P2_1/c, made of separate C₅H₈O₃ molecules whose atoms are bonded differently, lies 18 meV per atom below the crystal."]}, "run_times": {"this_property": ["HSE06 single point with band energies (32 atoms, 3×3×3 k-mesh, bands at 5 k-points): 13 s on 16 vCPUs (Intel Xeon).", "r²SCAN single point (32 atoms, 36 k-points): 7 s on 4 vCPUs (Intel Xeon).", "r²SCAN single point (32 atoms, 180 k-points): 5 s on 16 vCPUs (AMD EPYC).", "r²SCAN single point with band energies (32 atoms, 36 k-points, bands at 87 k-points): 11 s on 16 vCPUs (Intel Xeon).", "r²SCAN single point with band energies (32 atoms, 36 k-points, bands at 5 k-points): 9 s on 4 vCPUs (Intel Xeon).", "r²SCAN+SOC single point with band energies (32 atoms, 36 k-points, with a search for the band edges over many further k-points): 14 s on 16 vCPUs (Intel Xeon).", "Together these used 13 vCPU-minutes.", "Of these, the runs added for a study of the band edges with spin–orbit coupling (methods run: r²SCAN, r²SCAN+SOC) used 9.1 vCPU-minutes.", "A calculation may also rest on runs that weren't added for it."]}}